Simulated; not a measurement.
{"formula": "YAu4Al2", "space_group": "Pnma", "property": "relaxed structure and formation energy", "method": {"name": "r²SCAN", "program": "our DFT code", "known_error": "On alloys and other crystals with few anions or none in our tests, it missed measured formation enthalpies by 0.05 eV per atom and volumes by 1.5% on average. Its competing phases and elements may have used any of our builds. Put on one zero, their energies agreed within 0.13 meV per atom in nine of ten, but about one magnetic run in fifty ended in another state."}, "notes": ["A learned potential took the relaxation's first steps, and DFT finished it. No distortion of lower symmetry was looked for, except any that an order of spins or orbitals brings, so the crystal may be unstable against one.", "The values with spin–orbit coupling rest on a further run, with no atom moved. All the others leave it out. In our tests on six compounds, our DFT code and VASP differed by 0.01 eV per atom on average in the coupling's effect on the formation energy.", "The hull is built from a list of measured and predicted phases of these elements, in the same method. Most of those were relaxed by a learned potential and then loosely by DFT, which in a few left the potential's cell as it was.", "In our tests the cohesive energies of 22 transition metals missed by 0.4 eV per atom on average, and a compound carries its elements' errors in proportion.", "The states at the Fermi level are averaged over about 0.1 eV.", "A label such as Au1 counts that element's sites, in the structure's order.", "The formation energy is relative to hcp Y (ferromagnetic in r²SCAN, unlike the real metal; the moments lower that metal by about 40 meV per Y atom), fcc Au and fcc Al.", "Our list of phases has no other structure of this formula, so none was compared."], "values": {"formation_energy_eV_per_atom": -0.623, "energy_above_hull_meV_per_atom": 41, "cohesive_energy_eV_per_atom": 4.19, "band_gap_eV": 0.0, "states_at_fermi_level_per_eV_per_atom": 0.39, "unenhanced_sommerfeld_coefficient_mJ_per_K2_per_mol_of_atoms": 0.93, "density_g_per_cm3": 11.76, "volume_Å3_per_atom": 18.77, "magnetic_order": "none", "formation_energy_with_spin_orbit_eV_per_atom": -0.646, "band_gap_with_spin_orbit_eV": 0.0, "states_at_fermi_level_with_spin_orbit_per_eV_per_atom": 0.39, "dimensions_of_bonding": 3, "is_polar": false, "nearest_neighbours_Å": {"Au–Al": 2.56, "Y–Au": 3.07}, "neighbours": {"Y": "10 Au at 3.07 to 3.29 Å and 6 Al (4 at 3.31, 1 at 3.54 and 1 at 3.61 Å)", "Au1": "4 Al (1 at 2.56, 1 at 2.59 and 2 at 2.70 Å), 5 Au (1 at 2.94, 2 at 3.14 and 2 at 3.26 Å) and 1 Y at 3.29 Å", "Au2": "3 Al (1 at 2.56 and 2 at 2.66 Å), 4 Au (1 at 2.88, 1 at 2.89 and 2 at 3.08 Å) and 3 Y (2 at 3.07 and 1 at 3.17 Å)", "Au3": "4 Al (1 at 2.61, 1 at 2.62 and 2 at 2.72 Å), 5 Au (1 at 2.89, 2 at 3.08 and 2 at 3.14 Å) and 3 Y (2 at 3.14 and 1 at 3.24 Å)", "Au4": "3 Al (1 at 2.63 and 2 at 2.70 Å), 4 Au (1 at 2.88, 1 at 2.94 and 2 at 3.05 Å) and 3 Y (2 at 3.07 and 1 at 3.11 Å)", "Al1": "7 Au at 2.56 to 2.72 Å and 3 Y (2 at 3.31 and 1 at 3.54 Å)", "Al2": "7 Au at 2.59 to 2.70 Å and 2 Y at 3.31 Å"}, "lowest_mixture_of_other_formulas": [{"formula": "Y2Au9Al3", "space_group": "C2/c", "share_of_atoms": 0.5, "formation_energy_eV_per_atom": -0.651, "structure_is_from": "Alexandria"}, {"formula": "Y2Au6Al3", "space_group": "R-3c", "share_of_atoms": 0.393, "formation_energy_eV_per_atom": -0.73, "structure_is_by_analogy": true}, {"formula": "AuAl2", "space_group": "Fm-3m", "share_of_atoms": 0.107, "formation_energy_eV_per_atom": -0.483, "structure_is_from": "the Materials Project"}], "energy_above_that_mixture_meV_per_atom": 41}, "structure": {"cell": {"a": 17.098, "b": 4.461, "c": 6.89}, "sites": [["Y", "4c", 0.1428, 0.25, 0.0257], ["Au", "4c", 0.068, 0.25, 0.4649], ["Au", "4c", 0.3051, 0.25, 0.2476], ["Au", "4c", 0.3147, 0.25, 0.8288], ["Au", "4c", 0.4651, 0.25, 0.3768], ["Al", "4c", 0.2145, 0.25, 0.5431], ["Al", "4c", 0.4653, 0.25, 0.759]], "relaxed_in": "r²SCAN", "before_relaxation": {"source": "a calculated one from the Alexandria database", "space_group": "Pnma", "cell": {"a": 17.457, "b": 4.49, "c": 6.839}, "sites": [["Y", "4c", 0.1413, 0.25, 0.0215], ["Au", "4c", 0.0713, 0.25, 0.4787], ["Au", "4c", 0.3078, 0.25, 0.2427], ["Au", "4c", 0.3156, 0.25, 0.8203], ["Au", "4c", 0.4664, 0.25, 0.3644], ["Al", "4c", 0.2166, 0.25, 0.5363], ["Al", "4c", 0.4633, 0.25, 0.7575]]}}, "notes_on_the_results": {"notes": ["No lower state came from starting with parallel or opposed spins."]}, "run_times": {"relaxation_and_ground_state": ["The learned potential PET-MAD, first guess at the structure, which DFT may not use (28 atoms): 15 s on 4 vCPUs (AMD EPYC).", "Our DFT code, r²SCAN single point (28 atoms, 16 k-points, spin-polarised): 81 s on 4 vCPUs (Intel Xeon).", "Our DFT code, r²SCAN single point, 11 runs: from 15 s (28 atoms, 80 k-points, light settings) to 2.0 min (56 atoms, 40 k-points, spin-polarised, light settings) on 16 vCPUs, summing to 7.7 min.", "Our DFT code, r²SCAN relaxation, 2 runs (28 atoms): 36 s (84 k-points, 5 steps) and 89 s (160 k-points, 6 steps) on 16 vCPUs (Intel Xeon).", "Our DFT code, r²SCAN single point with band energies (28 atoms, 100 k-points, bands at 114 k-points): 60 s on 16 vCPUs (Intel Xeon).", "Our DFT code, r²SCAN single point with density of states (28 atoms, 50 k-points, 400-point k-mesh for the density of states): 41 s on 16 vCPUs (Intel Xeon).", "Our DFT code, r²SCAN+SOC single point with density of states (28 atoms, 50 k-points, 400-point k-mesh for the density of states): 3.5 min on 16 vCPUs (Intel Xeon).", "Together these used 4.1 vCPU-hours."]}}